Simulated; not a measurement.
{"series": "interstitial Ge in a stack of Si₀.₇₅Ge₀.₂₅ on Si(001), by its depth at interface 1, the (001) interface of Si₀.₇₅Ge₀.₂₅ under Si", "what_changes": "its depth, and with it the local bonds and strain, and the potential of any built-in field, which in a glass is an accident of this small cell", "about": "These values are gathered from the members' own records, and the series may have further members that aren't given here. A pair of members is compared in the methods that have both. The methods disagree on it if two put it in opposite orders, each by more than any stated margin, and it's otherwise too close to tell if one is within that margin. Signs are counted likewise. A percentage is null where the mean size is within the margin. Agreement between methods doesn't show that they're right.", "quantities": [{"quantity": "the formation energy of charge −1, in eV, with atoms exchanged with their elements and the Fermi level at the valence edge of Si₀.₇₅Ge₀.₂₅", "methods_and_checks": ["Plane-wave PAW DFT, with waves that fade out about a cutoff of 510 eV and end at 561, the one k-point (¼, ¼, ¼) and 0.01 eV of Gaussian smearing. The meta-GGA r²SCAN and the screened hybrid HSE06 each relaxed all the atoms, at a fixed lattice. Each cell is a periodic stack of 200 to 350 atoms or so, and a charge's images are corrected for in a model of layered dielectrics. Each charge has the lowest form that a search found near that site with the charge kept at the defect. Where a level lies outside the stack's gap, one of its charges is only metastable, and may lie several eV over a form that gives its carrier to the bands. A layer's band edges are calculated apart, in the same functional on a k-mesh, and lined up by the potential at its inner atoms. They are the bulk material's, and lack a thin layer's confinement, though a monolayer's are those of the lone sheet. A crystal's have r²SCAN's shift from spin–orbit coupling, which nothing else has, and a glass's lie in the tails of its bands. Against 10 measured levels of dangling bonds at Si and SiC under SiO₂, HSE06 was 0.58 eV off on average (28% of the gap). That failed our check, as it did no better between like cases than predicting no change. On Si its +1/0 levels were on average 0.31 eV too low (28%), and its 0/−1 levels 0.13 eV too high (12%). On SiC those of a C adatom over a second-layer C, which may not be the measured centre, were 2.01 eV too high (62%). Against 46 measured levels of main-group defects in bulk crystals, placed in the middle of such stacks' channels, HSE06 gave a value for 43, and was 0.13 eV off on average (7% of the gap). That missed our marks, but beat predicting no change between like cases. Against 24 measured levels of transition metals placed likewise, HSE06 was 0.18 eV off on average (13% of the gap). That passed our check. Against 7 measured valence offsets of heterojunctions, HSE06 was 0.12 eV off on average (23% of their size). That missed our marks, but beat predicting no change between like cases. HSE06's isotropic hyperfine couplings were a median of 22% from 9 measured ones. That missed our marks, but beat predicting no change between like cases."], "members": [{"member": "6.9 Å into the Si₀.₇₅Ge₀.₂₅ from interface 2, the (001) interface of Si under Si₀.₇₅Ge₀.₂₅ (started beside Si66)", "note": "In HSE06 these atoms have left their sites in the clean stack, by up to 2.7 Å: in charge +2, Si54; in charge +1, Si66. The energies and levels of such a charge include that rearrangement. In charge 0 the atoms ended in different forms in HSE06 and r²SCAN, so part of their difference is one of structure. In HSE06's charge +2 and +1 the added atom has pushed one of the stack's own over 2 Å away. The place given is the added atom's, and the trap may lie several Å from it.", "HSE06": 4.97, "HISS": 5.64, "r²SCAN": 4.7}, {"member": "0.2 Å into the Si₀.₇₅Ge₀.₂₅ from interface 1, the (001) interface of Si₀.₇₅Ge₀.₂₅ under Si (started beside Si117)", "note": "In HSE06 these atoms have left their sites in the clean stack, by up to 2.5 Å: in charge +2 and +1, Si117. The energies and levels of such a charge include that rearrangement. In charge +1 the atoms ended in different forms in HSE06 and r²SCAN, so part of their difference is one of structure. In HSE06's charge +2 and +1 the added atom has pushed one of the stack's own over 2 Å away. The place given is the added atom's, and the trap may lie several Å from it.", "HSE06": 4.93, "HISS": 5.59, "r²SCAN": 4.67}, {"member": "1.4 Å into the Si from interface 1, the (001) interface of Si₀.₇₅Ge₀.₂₅ under Si (started beside Si125)", "note": "In HSE06 these atoms have left their sites in the clean stack, by up to 2.4 Å: in charge +2 and +1, Si140. The energies and levels of such a charge include that rearrangement. In HSE06's charge +2 and +1 the added atom has pushed one of the stack's own over 2 Å away. The place given is the added atom's, and the trap may lie several Å from it.", "HSE06": 4.88, "HISS": 5.55, "r²SCAN": 4.62}, {"member": "6.8 Å into the Si from interface 1, the (001) interface of Si₀.₇₅Ge₀.₂₅ under Si (started beside Si180)", "note": "In HSE06 these atoms have left their sites in the clean stack, by up to 3.0 Å: in charge +2, +1 and −1, Si180. The energies and levels of such a charge include that rearrangement. In HSE06's charge +2 and +1 the added atom has pushed one of the stack's own over 2 Å away. The place given is the added atom's, and the trap may lie several Å from it.", "HSE06": 4.92, "HISS": 5.58, "r²SCAN": 4.65}], "agreement": {"margin": 0.05, "all methods": {"on_each_member's_sign": {"agree": 4, "disagree": 0}, "on_each_pair's_order": {"agree": 1, "disagree": 0, "too_close_to_tell": 5}}, "HISS against HSE06": {"on_each_member's_sign": {"agree": 4, "disagree": 0}, "on_each_pair's_order": {"agree": 1, "disagree": 0, "too_close_to_tell": 5}, "mean_difference": 0.665, "mean_absolute_difference_as_percent_of_the_mean_size": 13.5, "mean_absolute_difference_in_changes_between_members_as_percent_of_their_mean_size": null}, "r²SCAN against HSE06": {"on_each_member's_sign": {"agree": 4, "disagree": 0}, "on_each_pair's_order": {"agree": 1, "disagree": 0, "too_close_to_tell": 5}, "mean_difference": -0.265, "mean_absolute_difference_as_percent_of_the_mean_size": 5.4, "mean_absolute_difference_in_changes_between_members_as_percent_of_their_mean_size": null}}}, {"quantity": "the level 0/−1, in eV over the valence edge of Si₀.₇₅Ge₀.₂₅", "methods_and_checks": ["Plane-wave PAW DFT, with waves that fade out about a cutoff of 510 eV and end at 561, the one k-point (¼, ¼, ¼) and 0.01 eV of Gaussian smearing. The meta-GGA r²SCAN and the screened hybrid HSE06 each relaxed all the atoms, at a fixed lattice. Each cell is a periodic stack of 200 to 350 atoms or so, and a charge's images are corrected for in a model of layered dielectrics. Each charge has the lowest form that a search found near that site with the charge kept at the defect. Where a level lies outside the stack's gap, one of its charges is only metastable, and may lie several eV over a form that gives its carrier to the bands. A layer's band edges are calculated apart, in the same functional on a k-mesh, and lined up by the potential at its inner atoms. They are the bulk material's, and lack a thin layer's confinement, though a monolayer's are those of the lone sheet. A crystal's have r²SCAN's shift from spin–orbit coupling, which nothing else has, and a glass's lie in the tails of its bands. Against 10 measured levels of dangling bonds at Si and SiC under SiO₂, HSE06 was 0.58 eV off on average (28% of the gap). That failed our check, as it did no better between like cases than predicting no change. On Si its +1/0 levels were on average 0.31 eV too low (28%), and its 0/−1 levels 0.13 eV too high (12%). On SiC those of a C adatom over a second-layer C, which may not be the measured centre, were 2.01 eV too high (62%). Against 46 measured levels of main-group defects in bulk crystals, placed in the middle of such stacks' channels, HSE06 gave a value for 43, and was 0.13 eV off on average (7% of the gap). That missed our marks, but beat predicting no change between like cases. Against 24 measured levels of transition metals placed likewise, HSE06 was 0.18 eV off on average (13% of the gap). That passed our check. Against 7 measured valence offsets of heterojunctions, HSE06 was 0.12 eV off on average (23% of their size). That missed our marks, but beat predicting no change between like cases. HSE06's isotropic hyperfine couplings were a median of 22% from 9 measured ones. That missed our marks, but beat predicting no change between like cases."], "members": [{"member": "in charge 0, 7.1 Å into the Si₀.₇₅Ge₀.₂₅ from interface 2, the (001) interface of Si under Si₀.₇₅Ge₀.₂₅; in charge −1, 6.9 Å into the Si₀.₇₅Ge₀.₂₅ from interface 2, the (001) interface of Si under Si₀.₇₅Ge₀.₂₅ (started beside Si66)", "note": "In HSE06 these atoms have left their sites in the clean stack, by up to 2.7 Å: in charge +2, Si54; in charge +1, Si66. The energies and levels of such a charge include that rearrangement. In charge 0 the atoms ended in different forms in HSE06 and r²SCAN, so part of their difference is one of structure. In HSE06's charge +2 and +1 the added atom has pushed one of the stack's own over 2 Å away. The place given is the added atom's, and the trap may lie several Å from it.", "HSE06": 0.88, "HISS": 1.13, "TASK": 0.73, "r²SCAN": 0.57}, {"member": "in charge 0, 0.2 Å into the Si₀.₇₅Ge₀.₂₅ from interface 1, the (001) interface of Si₀.₇₅Ge₀.₂₅ under Si; in charge −1, 0.2 Å into the Si₀.₇₅Ge₀.₂₅ from interface 1, the (001) interface of Si₀.₇₅Ge₀.₂₅ under Si (started beside Si117)", "note": "In HSE06 these atoms have left their sites in the clean stack, by up to 2.5 Å: in charge +2 and +1, Si117. The energies and levels of such a charge include that rearrangement. In charge +1 the atoms ended in different forms in HSE06 and r²SCAN, so part of their difference is one of structure. In HSE06's charge +2 and +1 the added atom has pushed one of the stack's own over 2 Å away. The place given is the added atom's, and the trap may lie several Å from it.", "HSE06": 0.88, "HISS": 1.11, "TASK": 0.73, "r²SCAN": 0.58}, {"member": "in charge 0, 1.1 Å into the Si from interface 1, the (001) interface of Si₀.₇₅Ge₀.₂₅ under Si; in charge −1, 1.4 Å into the Si from interface 1, the (001) interface of Si₀.₇₅Ge₀.₂₅ under Si (started beside Si125)", "note": "In HSE06 these atoms have left their sites in the clean stack, by up to 2.4 Å: in charge +2 and +1, Si140. The energies and levels of such a charge include that rearrangement. In HSE06's charge +2 and +1 the added atom has pushed one of the stack's own over 2 Å away. The place given is the added atom's, and the trap may lie several Å from it.", "HSE06": 0.83, "HISS": 1.07, "TASK": 0.69, "r²SCAN": 0.52}, {"member": "in charge 0, 8.0 Å into the Si from interface 1, the (001) interface of Si₀.₇₅Ge₀.₂₅ under Si; in charge −1, 6.8 Å into the Si from interface 1, the (001) interface of Si₀.₇₅Ge₀.₂₅ under Si (started beside Si180)", "note": "In HSE06 these atoms have left their sites in the clean stack, by up to 3.0 Å: in charge +2, +1 and −1, Si180. The energies and levels of such a charge include that rearrangement. In HSE06's charge +2 and +1 the added atom has pushed one of the stack's own over 2 Å away. The place given is the added atom's, and the trap may lie several Å from it.", "HSE06": 0.82, "HISS": 1.06, "TASK": 0.68, "r²SCAN": 0.51}], "agreement": {"margin": 0.05, "HISS against HSE06": {"on_each_member's_sign": {"agree": 4, "disagree": 0}, "on_each_pair's_order": {"agree": 1, "disagree": 0, "too_close_to_tell": 5}, "mean_difference": 0.24, "mean_absolute_difference_as_percent_of_the_mean_size": 28.2, "mean_absolute_difference_in_changes_between_members_as_percent_of_their_mean_size": null}, "TASK against HSE06": {"on_each_member's_sign": {"agree": 4, "disagree": 0}, "on_each_pair's_order": {"agree": 0, "disagree": 0, "too_close_to_tell": 6}, "mean_difference": -0.145, "mean_absolute_difference_as_percent_of_the_mean_size": 17.0, "mean_absolute_difference_in_changes_between_members_as_percent_of_their_mean_size": null}, "r²SCAN against HSE06": {"on_each_member's_sign": {"agree": 4, "disagree": 0}, "on_each_pair's_order": {"agree": 2, "disagree": 0, "too_close_to_tell": 4}, "mean_difference": -0.307, "mean_absolute_difference_as_percent_of_the_mean_size": 36.1, "mean_absolute_difference_in_changes_between_members_as_percent_of_their_mean_size": null}}}, {"quantity": "the formation energy of charge 0, in eV, with atoms exchanged with their elements", "methods_and_checks": ["Plane-wave PAW DFT, with waves that fade out about a cutoff of 510 eV and end at 561, the one k-point (¼, ¼, ¼) and 0.01 eV of Gaussian smearing. The meta-GGA r²SCAN and the screened hybrid HSE06 each relaxed all the atoms, at a fixed lattice. Each cell is a periodic stack of 200 to 350 atoms or so, and a charge's images are corrected for in a model of layered dielectrics. Each charge has the lowest form that a search found near that site with the charge kept at the defect. Where a level lies outside the stack's gap, one of its charges is only metastable, and may lie several eV over a form that gives its carrier to the bands. A layer's band edges are calculated apart, in the same functional on a k-mesh, and lined up by the potential at its inner atoms. They are the bulk material's, and lack a thin layer's confinement, though a monolayer's are those of the lone sheet. A crystal's have r²SCAN's shift from spin–orbit coupling, which nothing else has, and a glass's lie in the tails of its bands. Against 10 measured levels of dangling bonds at Si and SiC under SiO₂, HSE06 was 0.58 eV off on average (28% of the gap). That failed our check, as it did no better between like cases than predicting no change. On Si its +1/0 levels were on average 0.31 eV too low (28%), and its 0/−1 levels 0.13 eV too high (12%). On SiC those of a C adatom over a second-layer C, which may not be the measured centre, were 2.01 eV too high (62%). Against 46 measured levels of main-group defects in bulk crystals, placed in the middle of such stacks' channels, HSE06 gave a value for 43, and was 0.13 eV off on average (7% of the gap). That missed our marks, but beat predicting no change between like cases. Against 24 measured levels of transition metals placed likewise, HSE06 was 0.18 eV off on average (13% of the gap). That passed our check. Against 7 measured valence offsets of heterojunctions, HSE06 was 0.12 eV off on average (23% of their size). That missed our marks, but beat predicting no change between like cases. HSE06's isotropic hyperfine couplings were a median of 22% from 9 measured ones. That missed our marks, but beat predicting no change between like cases."], "members": [{"member": "7.1 Å into the Si₀.₇₅Ge₀.₂₅ from interface 2, the (001) interface of Si under Si₀.₇₅Ge₀.₂₅ (started beside Si66)", "note": "In HSE06 these atoms have left their sites in the clean stack, by up to 2.7 Å: in charge +2, Si54; in charge +1, Si66. The energies and levels of such a charge include that rearrangement. In charge 0 the atoms ended in different forms in HSE06 and r²SCAN, so part of their difference is one of structure. In HSE06's charge +2 and +1 the added atom has pushed one of the stack's own over 2 Å away. The place given is the added atom's, and the trap may lie several Å from it.", "HSE06": 4.09, "HISS": 4.52, "r²SCAN": 4.13}, {"member": "0.2 Å into the Si₀.₇₅Ge₀.₂₅ from interface 1, the (001) interface of Si₀.₇₅Ge₀.₂₅ under Si (started beside Si117)", "note": "In HSE06 these atoms have left their sites in the clean stack, by up to 2.5 Å: in charge +2 and +1, Si117. The energies and levels of such a charge include that rearrangement. In charge +1 the atoms ended in different forms in HSE06 and r²SCAN, so part of their difference is one of structure. In HSE06's charge +2 and +1 the added atom has pushed one of the stack's own over 2 Å away. The place given is the added atom's, and the trap may lie several Å from it.", "HSE06": 4.06, "HISS": 4.48, "r²SCAN": 4.09}, {"member": "1.1 Å into the Si from interface 1, the (001) interface of Si₀.₇₅Ge₀.₂₅ under Si (started beside Si125)", "note": "In HSE06 these atoms have left their sites in the clean stack, by up to 2.4 Å: in charge +2 and +1, Si140. The energies and levels of such a charge include that rearrangement. In HSE06's charge +2 and +1 the added atom has pushed one of the stack's own over 2 Å away. The place given is the added atom's, and the trap may lie several Å from it.", "HSE06": 4.05, "HISS": 4.47, "r²SCAN": 4.1}, {"member": "8.0 Å into the Si from interface 1, the (001) interface of Si₀.₇₅Ge₀.₂₅ under Si (started beside Si180)", "note": "In HSE06 these atoms have left their sites in the clean stack, by up to 3.0 Å: in charge +2, +1 and −1, Si180. The energies and levels of such a charge include that rearrangement. In HSE06's charge +2 and +1 the added atom has pushed one of the stack's own over 2 Å away. The place given is the added atom's, and the trap may lie several Å from it.", "HSE06": 4.1, "HISS": 4.52, "r²SCAN": 4.13}], "agreement": {"margin": 0.05, "all methods": {"on_each_member's_sign": {"agree": 4, "disagree": 0}, "on_each_pair's_order": {"agree": 0, "disagree": 0, "too_close_to_tell": 6}}, "HISS against HSE06": {"on_each_member's_sign": {"agree": 4, "disagree": 0}, "on_each_pair's_order": {"agree": 0, "disagree": 0, "too_close_to_tell": 6}, "mean_difference": 0.423, "mean_absolute_difference_as_percent_of_the_mean_size": 10.4, "mean_absolute_difference_in_changes_between_members_as_percent_of_their_mean_size": null}, "r²SCAN against HSE06": {"on_each_member's_sign": {"agree": 4, "disagree": 0}, "on_each_pair's_order": {"agree": 0, "disagree": 0, "too_close_to_tell": 6}, "mean_difference": 0.0375, "mean_absolute_difference_as_percent_of_the_mean_size": 0.9, "mean_absolute_difference_in_changes_between_members_as_percent_of_their_mean_size": null}}}, {"quantity": "the level +2/0, in eV over the valence edge of Si₀.₇₅Ge₀.₂₅", "methods_and_checks": ["Plane-wave PAW DFT, with waves that fade out about a cutoff of 510 eV and end at 561, the one k-point (¼, ¼, ¼) and 0.01 eV of Gaussian smearing. The meta-GGA r²SCAN and the screened hybrid HSE06 each relaxed all the atoms, at a fixed lattice. Each cell is a periodic stack of 200 to 350 atoms or so, and a charge's images are corrected for in a model of layered dielectrics. Each charge has the lowest form that a search found near that site with the charge kept at the defect. Where a level lies outside the stack's gap, one of its charges is only metastable, and may lie several eV over a form that gives its carrier to the bands. A layer's band edges are calculated apart, in the same functional on a k-mesh, and lined up by the potential at its inner atoms. They are the bulk material's, and lack a thin layer's confinement, though a monolayer's are those of the lone sheet. A crystal's have r²SCAN's shift from spin–orbit coupling, which nothing else has, and a glass's lie in the tails of its bands. Against 10 measured levels of dangling bonds at Si and SiC under SiO₂, HSE06 was 0.58 eV off on average (28% of the gap). That failed our check, as it did no better between like cases than predicting no change. On Si its +1/0 levels were on average 0.31 eV too low (28%), and its 0/−1 levels 0.13 eV too high (12%). On SiC those of a C adatom over a second-layer C, which may not be the measured centre, were 2.01 eV too high (62%). Against 46 measured levels of main-group defects in bulk crystals, placed in the middle of such stacks' channels, HSE06 gave a value for 43, and was 0.13 eV off on average (7% of the gap). That missed our marks, but beat predicting no change between like cases. Against 24 measured levels of transition metals placed likewise, HSE06 was 0.18 eV off on average (13% of the gap). That passed our check. Against 7 measured valence offsets of heterojunctions, HSE06 was 0.12 eV off on average (23% of their size). That missed our marks, but beat predicting no change between like cases. HSE06's isotropic hyperfine couplings were a median of 22% from 9 measured ones. That missed our marks, but beat predicting no change between like cases."], "members": [{"member": "in charge +2, 7.5 Å into the Si₀.₇₅Ge₀.₂₅ from interface 2, the (001) interface of Si under Si₀.₇₅Ge₀.₂₅; in charge 0, 7.1 Å into the Si₀.₇₅Ge₀.₂₅ from interface 2, the (001) interface of Si under Si₀.₇₅Ge₀.₂₅ (started beside Si66)", "note": "In HSE06 these atoms have left their sites in the clean stack, by up to 2.7 Å: in charge +2, Si54; in charge +1, Si66. The energies and levels of such a charge include that rearrangement. In charge 0 the atoms ended in different forms in HSE06 and r²SCAN, so part of their difference is one of structure. In HSE06's charge +2 and +1 the added atom has pushed one of the stack's own over 2 Å away. The place given is the added atom's, and the trap may lie several Å from it.", "HSE06": 0.4, "HISS": 0.55, "TASK": 0.3, "r²SCAN": 0.25}, {"member": "in charge +2, 0.7 Å into the Si₀.₇₅Ge₀.₂₅ from interface 1, the (001) interface of Si₀.₇₅Ge₀.₂₅ under Si; in charge 0, 0.2 Å into the Si₀.₇₅Ge₀.₂₅ from interface 1, the (001) interface of Si₀.₇₅Ge₀.₂₅ under Si (started beside Si117)", "note": "In HSE06 these atoms have left their sites in the clean stack, by up to 2.5 Å: in charge +2 and +1, Si117. The energies and levels of such a charge include that rearrangement. In charge +1 the atoms ended in different forms in HSE06 and r²SCAN, so part of their difference is one of structure. In HSE06's charge +2 and +1 the added atom has pushed one of the stack's own over 2 Å away. The place given is the added atom's, and the trap may lie several Å from it.", "HSE06": 0.35, "HISS": 0.5, "TASK": 0.21, "r²SCAN": 0.19}, {"member": "in charge +2, 2.0 Å into the Si from interface 1, the (001) interface of Si₀.₇₅Ge₀.₂₅ under Si; in charge 0, 1.1 Å into the Si from interface 1, the (001) interface of Si₀.₇₅Ge₀.₂₅ under Si (started beside Si125)", "note": "In HSE06 these atoms have left their sites in the clean stack, by up to 2.4 Å: in charge +2 and +1, Si140. The energies and levels of such a charge include that rearrangement. In HSE06's charge +2 and +1 the added atom has pushed one of the stack's own over 2 Å away. The place given is the added atom's, and the trap may lie several Å from it.", "HSE06": 0.33, "HISS": 0.48, "TASK": 0.22, "r²SCAN": 0.18}, {"member": "in charge +2, 7.6 Å into the Si from interface 1, the (001) interface of Si₀.₇₅Ge₀.₂₅ under Si; in charge 0, 8.0 Å into the Si from interface 1, the (001) interface of Si₀.₇₅Ge₀.₂₅ under Si (started beside Si180)", "note": "In HSE06 these atoms have left their sites in the clean stack, by up to 3.0 Å: in charge +2, +1 and −1, Si180. The energies and levels of such a charge include that rearrangement. In HSE06's charge +2 and +1 the added atom has pushed one of the stack's own over 2 Å away. The place given is the added atom's, and the trap may lie several Å from it.", "HSE06": 0.38, "HISS": 0.52, "TASK": 0.27, "r²SCAN": 0.23}], "agreement": {"margin": 0.05, "HISS against HSE06": {"on_each_member's_sign": {"agree": 4, "disagree": 0}, "on_each_pair's_order": {"agree": 1, "disagree": 0, "too_close_to_tell": 5}, "mean_difference": 0.148, "mean_absolute_difference_as_percent_of_the_mean_size": 40.4, "mean_absolute_difference_in_changes_between_members_as_percent_of_their_mean_size": null}, "TASK against HSE06": {"on_each_member's_sign": {"agree": 4, "disagree": 0}, "on_each_pair's_order": {"agree": 1, "disagree": 0, "too_close_to_tell": 5}, "mean_difference": -0.115, "mean_absolute_difference_as_percent_of_the_mean_size": 31.5, "mean_absolute_difference_in_changes_between_members_as_percent_of_their_mean_size": null}, "r²SCAN against HSE06": {"on_each_member's_sign": {"agree": 4, "disagree": 0}, "on_each_pair's_order": {"agree": 1, "disagree": 0, "too_close_to_tell": 5}, "mean_difference": -0.152, "mean_absolute_difference_as_percent_of_the_mean_size": 41.8, "mean_absolute_difference_in_changes_between_members_as_percent_of_their_mean_size": null}}}, {"quantity": "the formation energy of charge +2, in eV, with atoms exchanged with their elements and the Fermi level at the valence edge of Si₀.₇₅Ge₀.₂₅", "methods_and_checks": ["Plane-wave PAW DFT, with waves that fade out about a cutoff of 510 eV and end at 561, the one k-point (¼, ¼, ¼) and 0.01 eV of Gaussian smearing. The meta-GGA r²SCAN and the screened hybrid HSE06 each relaxed all the atoms, at a fixed lattice. Each cell is a periodic stack of 200 to 350 atoms or so, and a charge's images are corrected for in a model of layered dielectrics. Each charge has the lowest form that a search found near that site with the charge kept at the defect. Where a level lies outside the stack's gap, one of its charges is only metastable, and may lie several eV over a form that gives its carrier to the bands. A layer's band edges are calculated apart, in the same functional on a k-mesh, and lined up by the potential at its inner atoms. They are the bulk material's, and lack a thin layer's confinement, though a monolayer's are those of the lone sheet. A crystal's have r²SCAN's shift from spin–orbit coupling, which nothing else has, and a glass's lie in the tails of its bands. Against 10 measured levels of dangling bonds at Si and SiC under SiO₂, HSE06 was 0.58 eV off on average (28% of the gap). That failed our check, as it did no better between like cases than predicting no change. On Si its +1/0 levels were on average 0.31 eV too low (28%), and its 0/−1 levels 0.13 eV too high (12%). On SiC those of a C adatom over a second-layer C, which may not be the measured centre, were 2.01 eV too high (62%). Against 46 measured levels of main-group defects in bulk crystals, placed in the middle of such stacks' channels, HSE06 gave a value for 43, and was 0.13 eV off on average (7% of the gap). That missed our marks, but beat predicting no change between like cases. Against 24 measured levels of transition metals placed likewise, HSE06 was 0.18 eV off on average (13% of the gap). That passed our check. Against 7 measured valence offsets of heterojunctions, HSE06 was 0.12 eV off on average (23% of their size). That missed our marks, but beat predicting no change between like cases. HSE06's isotropic hyperfine couplings were a median of 22% from 9 measured ones. That missed our marks, but beat predicting no change between like cases."], "members": [{"member": "7.5 Å into the Si₀.₇₅Ge₀.₂₅ from interface 2, the (001) interface of Si under Si₀.₇₅Ge₀.₂₅ (started beside Si66)", "note": "In HSE06 these atoms have left their sites in the clean stack, by up to 2.7 Å: in charge +2, Si54; in charge +1, Si66. The energies and levels of such a charge include that rearrangement. In charge 0 the atoms ended in different forms in HSE06 and r²SCAN, so part of their difference is one of structure. In HSE06's charge +2 and +1 the added atom has pushed one of the stack's own over 2 Å away. The place given is the added atom's, and the trap may lie several Å from it.", "HSE06": 3.28, "HISS": 3.41, "r²SCAN": 3.63}, {"member": "0.7 Å into the Si₀.₇₅Ge₀.₂₅ from interface 1, the (001) interface of Si₀.₇₅Ge₀.₂₅ under Si (started beside Si117)", "note": "In HSE06 these atoms have left their sites in the clean stack, by up to 2.5 Å: in charge +2 and +1, Si117. The energies and levels of such a charge include that rearrangement. In charge +1 the atoms ended in different forms in HSE06 and r²SCAN, so part of their difference is one of structure. In HSE06's charge +2 and +1 the added atom has pushed one of the stack's own over 2 Å away. The place given is the added atom's, and the trap may lie several Å from it.", "HSE06": 3.35, "HISS": 3.48, "r²SCAN": 3.71}, {"member": "2.0 Å into the Si from interface 1, the (001) interface of Si₀.₇₅Ge₀.₂₅ under Si (started beside Si125)", "note": "In HSE06 these atoms have left their sites in the clean stack, by up to 2.4 Å: in charge +2 and +1, Si140. The energies and levels of such a charge include that rearrangement. In HSE06's charge +2 and +1 the added atom has pushed one of the stack's own over 2 Å away. The place given is the added atom's, and the trap may lie several Å from it.", "HSE06": 3.39, "HISS": 3.52, "r²SCAN": 3.74}, {"member": "7.6 Å into the Si from interface 1, the (001) interface of Si₀.₇₅Ge₀.₂₅ under Si (started beside Si180)", "note": "In HSE06 these atoms have left their sites in the clean stack, by up to 3.0 Å: in charge +2, +1 and −1, Si180. The energies and levels of such a charge include that rearrangement. In HSE06's charge +2 and +1 the added atom has pushed one of the stack's own over 2 Å away. The place given is the added atom's, and the trap may lie several Å from it.", "HSE06": 3.34, "HISS": 3.48, "r²SCAN": 3.68}], "agreement": {"margin": 0.05, "all methods": {"on_each_member's_sign": {"agree": 4, "disagree": 0}, "on_each_pair's_order": {"agree": 2, "disagree": 0, "too_close_to_tell": 4}}, "HISS against HSE06": {"on_each_member's_sign": {"agree": 4, "disagree": 0}, "on_each_pair's_order": {"agree": 3, "disagree": 0, "too_close_to_tell": 3}, "mean_difference": 0.133, "mean_absolute_difference_as_percent_of_the_mean_size": 4.0, "mean_absolute_difference_in_changes_between_members_as_percent_of_their_mean_size": 8.8}, "r²SCAN against HSE06": {"on_each_member's_sign": {"agree": 4, "disagree": 0}, "on_each_pair's_order": {"agree": 2, "disagree": 0, "too_close_to_tell": 4}, "mean_difference": 0.35, "mean_absolute_difference_as_percent_of_the_mean_size": 10.5, "mean_absolute_difference_in_changes_between_members_as_percent_of_their_mean_size": 17.6}}}, {"quantity": "the level +1/0, in eV over the valence edge of Si₀.₇₅Ge₀.₂₅", "methods_and_checks": ["Plane-wave PAW DFT, with waves that fade out about a cutoff of 510 eV and end at 561, the one k-point (¼, ¼, ¼) and 0.01 eV of Gaussian smearing. The meta-GGA r²SCAN and the screened hybrid HSE06 each relaxed all the atoms, at a fixed lattice. Each cell is a periodic stack of 200 to 350 atoms or so, and a charge's images are corrected for in a model of layered dielectrics. Each charge has the lowest form that a search found near that site with the charge kept at the defect. Where a level lies outside the stack's gap, one of its charges is only metastable, and may lie several eV over a form that gives its carrier to the bands. A layer's band edges are calculated apart, in the same functional on a k-mesh, and lined up by the potential at its inner atoms. They are the bulk material's, and lack a thin layer's confinement, though a monolayer's are those of the lone sheet. A crystal's have r²SCAN's shift from spin–orbit coupling, which nothing else has, and a glass's lie in the tails of its bands. Against 10 measured levels of dangling bonds at Si and SiC under SiO₂, HSE06 was 0.58 eV off on average (28% of the gap). That failed our check, as it did no better between like cases than predicting no change. On Si its +1/0 levels were on average 0.31 eV too low (28%), and its 0/−1 levels 0.13 eV too high (12%). On SiC those of a C adatom over a second-layer C, which may not be the measured centre, were 2.01 eV too high (62%). Against 46 measured levels of main-group defects in bulk crystals, placed in the middle of such stacks' channels, HSE06 gave a value for 43, and was 0.13 eV off on average (7% of the gap). That missed our marks, but beat predicting no change between like cases. Against 24 measured levels of transition metals placed likewise, HSE06 was 0.18 eV off on average (13% of the gap). That passed our check. Against 7 measured valence offsets of heterojunctions, HSE06 was 0.12 eV off on average (23% of their size). That missed our marks, but beat predicting no change between like cases. HSE06's isotropic hyperfine couplings were a median of 22% from 9 measured ones. That missed our marks, but beat predicting no change between like cases."], "members": [{"member": "in charge +1, 7.6 Å into the Si₀.₇₅Ge₀.₂₅ from interface 1, the (001) interface of Si₀.₇₅Ge₀.₂₅ under Si; in charge 0, 7.1 Å into the Si₀.₇₅Ge₀.₂₅ from interface 2, the (001) interface of Si under Si₀.₇₅Ge₀.₂₅ (started beside Si66)", "note": "In HSE06 these two charges are never the lowest together. In HSE06 these atoms have left their sites in the clean stack, by up to 2.7 Å: in charge +2, Si54; in charge +1, Si66. The energies and levels of such a charge include that rearrangement. In charge 0 the atoms ended in different forms in HSE06 and r²SCAN, so part of their difference is one of structure. In HSE06's charge +2 and +1 the added atom has pushed one of the stack's own over 2 Å away. The place given is the added atom's, and the trap may lie several Å from it.", "HSE06": 0.3, "HISS": 0.46, "TASK": 0.26, "r²SCAN": 0.23}, {"member": "in charge +1, 0.7 Å into the Si₀.₇₅Ge₀.₂₅ from interface 1, the (001) interface of Si₀.₇₅Ge₀.₂₅ under Si; in charge 0, 0.2 Å into the Si₀.₇₅Ge₀.₂₅ from interface 1, the (001) interface of Si₀.₇₅Ge₀.₂₅ under Si (started beside Si117)", "note": "In HSE06 these two charges are never the lowest together. In HSE06 these atoms have left their sites in the clean stack, by up to 2.5 Å: in charge +2 and +1, Si117. The energies and levels of such a charge include that rearrangement. In charge +1 the atoms ended in different forms in HSE06 and r²SCAN, so part of their difference is one of structure. In HSE06's charge +2 and +1 the added atom has pushed one of the stack's own over 2 Å away. The place given is the added atom's, and the trap may lie several Å from it.", "HSE06": 0.2, "HISS": 0.35, "TASK": 0.09, "r²SCAN": 0.12}, {"member": "in charge +1, 2.0 Å into the Si from interface 1, the (001) interface of Si₀.₇₅Ge₀.₂₅ under Si; in charge 0, 1.1 Å into the Si from interface 1, the (001) interface of Si₀.₇₅Ge₀.₂₅ under Si (started beside Si125)", "note": "In HSE06 these two charges are never the lowest together. In HSE06 these atoms have left their sites in the clean stack, by up to 2.4 Å: in charge +2 and +1, Si140. The energies and levels of such a charge include that rearrangement. In HSE06's charge +2 and +1 the added atom has pushed one of the stack's own over 2 Å away. The place given is the added atom's, and the trap may lie several Å from it.", "HSE06": 0.18, "HISS": 0.34, "TASK": 0.12, "r²SCAN": 0.12}, {"member": "in charge +1, 7.6 Å into the Si from interface 1, the (001) interface of Si₀.₇₅Ge₀.₂₅ under Si; in charge 0, 8.0 Å into the Si from interface 1, the (001) interface of Si₀.₇₅Ge₀.₂₅ under Si (started beside Si180)", "note": "In HSE06 these two charges are never the lowest together. In HSE06 these atoms have left their sites in the clean stack, by up to 3.0 Å: in charge +2, +1 and −1, Si180. The energies and levels of such a charge include that rearrangement. In HSE06's charge +2 and +1 the added atom has pushed one of the stack's own over 2 Å away. The place given is the added atom's, and the trap may lie several Å from it.", "HSE06": 0.27, "HISS": 0.43, "TASK": 0.24, "r²SCAN": 0.21}], "agreement": {"margin": 0.05, "HISS against HSE06": {"on_each_member's_sign": {"agree": 4, "disagree": 0}, "on_each_pair's_order": {"agree": 4, "disagree": 0, "too_close_to_tell": 2}, "mean_difference": 0.158, "mean_absolute_difference_as_percent_of_the_mean_size": 66.3, "mean_absolute_difference_in_changes_between_members_as_percent_of_their_mean_size": 7.0}, "TASK against HSE06": {"on_each_member's_sign": {"agree": 4, "disagree": 0}, "on_each_pair's_order": {"agree": 4, "disagree": 0, "too_close_to_tell": 2}, "mean_difference": -0.06, "mean_absolute_difference_as_percent_of_the_mean_size": 25.3, "mean_absolute_difference_in_changes_between_members_as_percent_of_their_mean_size": 60.5}, "r²SCAN against HSE06": {"on_each_member's_sign": {"agree": 4, "disagree": 0}, "on_each_pair's_order": {"agree": 4, "disagree": 0, "too_close_to_tell": 2}, "mean_difference": -0.0675, "mean_absolute_difference_as_percent_of_the_mean_size": 28.4, "mean_absolute_difference_in_changes_between_members_as_percent_of_their_mean_size": 16.3}}}, {"quantity": "the level +2/+1, in eV over the valence edge of Si₀.₇₅Ge₀.₂₅", "methods_and_checks": ["Plane-wave PAW DFT, with waves that fade out about a cutoff of 510 eV and end at 561, the one k-point (¼, ¼, ¼) and 0.01 eV of Gaussian smearing. The meta-GGA r²SCAN and the screened hybrid HSE06 each relaxed all the atoms, at a fixed lattice. Each cell is a periodic stack of 200 to 350 atoms or so, and a charge's images are corrected for in a model of layered dielectrics. Each charge has the lowest form that a search found near that site with the charge kept at the defect. Where a level lies outside the stack's gap, one of its charges is only metastable, and may lie several eV over a form that gives its carrier to the bands. A layer's band edges are calculated apart, in the same functional on a k-mesh, and lined up by the potential at its inner atoms. They are the bulk material's, and lack a thin layer's confinement, though a monolayer's are those of the lone sheet. A crystal's have r²SCAN's shift from spin–orbit coupling, which nothing else has, and a glass's lie in the tails of its bands. Against 10 measured levels of dangling bonds at Si and SiC under SiO₂, HSE06 was 0.58 eV off on average (28% of the gap). That failed our check, as it did no better between like cases than predicting no change. On Si its +1/0 levels were on average 0.31 eV too low (28%), and its 0/−1 levels 0.13 eV too high (12%). On SiC those of a C adatom over a second-layer C, which may not be the measured centre, were 2.01 eV too high (62%). Against 46 measured levels of main-group defects in bulk crystals, placed in the middle of such stacks' channels, HSE06 gave a value for 43, and was 0.13 eV off on average (7% of the gap). That missed our marks, but beat predicting no change between like cases. Against 24 measured levels of transition metals placed likewise, HSE06 was 0.18 eV off on average (13% of the gap). That passed our check. Against 7 measured valence offsets of heterojunctions, HSE06 was 0.12 eV off on average (23% of their size). That missed our marks, but beat predicting no change between like cases. HSE06's isotropic hyperfine couplings were a median of 22% from 9 measured ones. That missed our marks, but beat predicting no change between like cases."], "members": [{"member": "in charge +2, 7.5 Å into the Si₀.₇₅Ge₀.₂₅ from interface 2, the (001) interface of Si under Si₀.₇₅Ge₀.₂₅; in charge +1, 7.6 Å into the Si₀.₇₅Ge₀.₂₅ from interface 1, the (001) interface of Si₀.₇₅Ge₀.₂₅ under Si (started beside Si66)", "note": "In HSE06 these two charges are never the lowest together. In HSE06 these atoms have left their sites in the clean stack, by up to 2.7 Å: in charge +2, Si54; in charge +1, Si66. The energies and levels of such a charge include that rearrangement. In charge 0 the atoms ended in different forms in HSE06 and r²SCAN, so part of their difference is one of structure. In HSE06's charge +2 and +1 the added atom has pushed one of the stack's own over 2 Å away. The place given is the added atom's, and the trap may lie several Å from it.", "HSE06": 0.51, "HISS": 0.64, "TASK": 0.34, "r²SCAN": 0.27}, {"member": "in charge +2, 0.7 Å into the Si₀.₇₅Ge₀.₂₅ from interface 1, the (001) interface of Si₀.₇₅Ge₀.₂₅ under Si; in charge +1, 0.7 Å into the Si₀.₇₅Ge₀.₂₅ from interface 1, the (001) interface of Si₀.₇₅Ge₀.₂₅ under Si (started beside Si117)", "note": "In HSE06 these two charges are never the lowest together. In HSE06 these atoms have left their sites in the clean stack, by up to 2.5 Å: in charge +2 and +1, Si117. The energies and levels of such a charge include that rearrangement. In charge +1 the atoms ended in different forms in HSE06 and r²SCAN, so part of their difference is one of structure. In HSE06's charge +2 and +1 the added atom has pushed one of the stack's own over 2 Å away. The place given is the added atom's, and the trap may lie several Å from it.", "HSE06": 0.5, "HISS": 0.64, "TASK": 0.33, "r²SCAN": 0.26}, {"member": "in charge +2, 2.0 Å into the Si from interface 1, the (001) interface of Si₀.₇₅Ge₀.₂₅ under Si; in charge +1, 2.0 Å into the Si from interface 1, the (001) interface of Si₀.₇₅Ge₀.₂₅ under Si (started beside Si125)", "note": "In HSE06 these two charges are never the lowest together. In HSE06 these atoms have left their sites in the clean stack, by up to 2.4 Å: in charge +2 and +1, Si140. The energies and levels of such a charge include that rearrangement. In HSE06's charge +2 and +1 the added atom has pushed one of the stack's own over 2 Å away. The place given is the added atom's, and the trap may lie several Å from it.", "HSE06": 0.49, "HISS": 0.62, "TASK": 0.32, "r²SCAN": 0.24}, {"member": "in charge +2, 7.6 Å into the Si from interface 1, the (001) interface of Si₀.₇₅Ge₀.₂₅ under Si; in charge +1, 7.6 Å into the Si from interface 1, the (001) interface of Si₀.₇₅Ge₀.₂₅ under Si (started beside Si180)", "note": "In HSE06 these two charges are never the lowest together. In HSE06 these atoms have left their sites in the clean stack, by up to 3.0 Å: in charge +2, +1 and −1, Si180. The energies and levels of such a charge include that rearrangement. In HSE06's charge +2 and +1 the added atom has pushed one of the stack's own over 2 Å away. The place given is the added atom's, and the trap may lie several Å from it.", "HSE06": 0.48, "HISS": 0.61, "TASK": 0.3, "r²SCAN": 0.24}], "agreement": {"margin": 0.05, "HISS against HSE06": {"on_each_member's_sign": {"agree": 4, "disagree": 0}, "on_each_pair's_order": {"agree": 0, "disagree": 0, "too_close_to_tell": 6}, "mean_difference": 0.133, "mean_absolute_difference_as_percent_of_the_mean_size": 26.8, "mean_absolute_difference_in_changes_between_members_as_percent_of_their_mean_size": null}, "TASK against HSE06": {"on_each_member's_sign": {"agree": 4, "disagree": 0}, "on_each_pair's_order": {"agree": 0, "disagree": 0, "too_close_to_tell": 6}, "mean_difference": -0.172, "mean_absolute_difference_as_percent_of_the_mean_size": 34.8, "mean_absolute_difference_in_changes_between_members_as_percent_of_their_mean_size": null}, "r²SCAN against HSE06": {"on_each_member's_sign": {"agree": 4, "disagree": 0}, "on_each_pair's_order": {"agree": 0, "disagree": 0, "too_close_to_tell": 6}, "mean_difference": -0.242, "mean_absolute_difference_as_percent_of_the_mean_size": 49.0, "mean_absolute_difference_in_changes_between_members_as_percent_of_their_mean_size": null}}}, {"quantity": "the formation energy of charge +1, in eV, with atoms exchanged with their elements and the Fermi level at the valence edge of Si₀.₇₅Ge₀.₂₅", "methods_and_checks": ["Plane-wave PAW DFT, with waves that fade out about a cutoff of 510 eV and end at 561, the one k-point (¼, ¼, ¼) and 0.01 eV of Gaussian smearing. The meta-GGA r²SCAN and the screened hybrid HSE06 each relaxed all the atoms, at a fixed lattice. Each cell is a periodic stack of 200 to 350 atoms or so, and a charge's images are corrected for in a model of layered dielectrics. Each charge has the lowest form that a search found near that site with the charge kept at the defect. Where a level lies outside the stack's gap, one of its charges is only metastable, and may lie several eV over a form that gives its carrier to the bands. A layer's band edges are calculated apart, in the same functional on a k-mesh, and lined up by the potential at its inner atoms. They are the bulk material's, and lack a thin layer's confinement, though a monolayer's are those of the lone sheet. A crystal's have r²SCAN's shift from spin–orbit coupling, which nothing else has, and a glass's lie in the tails of its bands. Against 10 measured levels of dangling bonds at Si and SiC under SiO₂, HSE06 was 0.58 eV off on average (28% of the gap). That failed our check, as it did no better between like cases than predicting no change. On Si its +1/0 levels were on average 0.31 eV too low (28%), and its 0/−1 levels 0.13 eV too high (12%). On SiC those of a C adatom over a second-layer C, which may not be the measured centre, were 2.01 eV too high (62%). Against 46 measured levels of main-group defects in bulk crystals, placed in the middle of such stacks' channels, HSE06 gave a value for 43, and was 0.13 eV off on average (7% of the gap). That missed our marks, but beat predicting no change between like cases. Against 24 measured levels of transition metals placed likewise, HSE06 was 0.18 eV off on average (13% of the gap). That passed our check. Against 7 measured valence offsets of heterojunctions, HSE06 was 0.12 eV off on average (23% of their size). That missed our marks, but beat predicting no change between like cases. HSE06's isotropic hyperfine couplings were a median of 22% from 9 measured ones. That missed our marks, but beat predicting no change between like cases."], "members": [{"member": "7.6 Å into the Si₀.₇₅Ge₀.₂₅ from interface 1, the (001) interface of Si₀.₇₅Ge₀.₂₅ under Si (started beside Si66)", "note": "In HSE06 these atoms have left their sites in the clean stack, by up to 2.7 Å: in charge +2, Si54; in charge +1, Si66. The energies and levels of such a charge include that rearrangement. In charge 0 the atoms ended in different forms in HSE06 and r²SCAN, so part of their difference is one of structure. In HSE06's charge +2 and +1 the added atom has pushed one of the stack's own over 2 Å away. The place given is the added atom's, and the trap may lie several Å from it.", "HSE06": 3.79, "HISS": 4.05, "r²SCAN": 3.9}, {"member": "0.7 Å into the Si₀.₇₅Ge₀.₂₅ from interface 1, the (001) interface of Si₀.₇₅Ge₀.₂₅ under Si (started beside Si117)", "note": "In HSE06 these atoms have left their sites in the clean stack, by up to 2.5 Å: in charge +2 and +1, Si117. The energies and levels of such a charge include that rearrangement. In charge +1 the atoms ended in different forms in HSE06 and r²SCAN, so part of their difference is one of structure. In HSE06's charge +2 and +1 the added atom has pushed one of the stack's own over 2 Å away. The place given is the added atom's, and the trap may lie several Å from it.", "HSE06": 3.85, "HISS": 4.12, "r²SCAN": 3.97}, {"member": "2.0 Å into the Si from interface 1, the (001) interface of Si₀.₇₅Ge₀.₂₅ under Si (started beside Si125)", "note": "In HSE06 these atoms have left their sites in the clean stack, by up to 2.4 Å: in charge +2 and +1, Si140. The energies and levels of such a charge include that rearrangement. In HSE06's charge +2 and +1 the added atom has pushed one of the stack's own over 2 Å away. The place given is the added atom's, and the trap may lie several Å from it.", "HSE06": 3.87, "HISS": 4.14, "r²SCAN": 3.98}, {"member": "7.6 Å into the Si from interface 1, the (001) interface of Si₀.₇₅Ge₀.₂₅ under Si (started beside Si180)", "note": "In HSE06 these atoms have left their sites in the clean stack, by up to 3.0 Å: in charge +2, +1 and −1, Si180. The energies and levels of such a charge include that rearrangement. In HSE06's charge +2 and +1 the added atom has pushed one of the stack's own over 2 Å away. The place given is the added atom's, and the trap may lie several Å from it.", "HSE06": 3.83, "HISS": 4.09, "r²SCAN": 3.92}], "agreement": {"margin": 0.05, "all methods": {"on_each_member's_sign": {"agree": 4, "disagree": 0}, "on_each_pair's_order": {"agree": 2, "disagree": 0, "too_close_to_tell": 4}}, "HISS against HSE06": {"on_each_member's_sign": {"agree": 4, "disagree": 0}, "on_each_pair's_order": {"agree": 2, "disagree": 0, "too_close_to_tell": 4}, "mean_difference": 0.265, "mean_absolute_difference_as_percent_of_the_mean_size": 6.9, "mean_absolute_difference_in_changes_between_members_as_percent_of_their_mean_size": null}, "r²SCAN against HSE06": {"on_each_member's_sign": {"agree": 4, "disagree": 0}, "on_each_pair's_order": {"agree": 2, "disagree": 0, "too_close_to_tell": 4}, "mean_difference": 0.107, "mean_absolute_difference_as_percent_of_the_mean_size": 2.8, "mean_absolute_difference_in_changes_between_members_as_percent_of_their_mean_size": null}}}]}